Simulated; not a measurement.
{"formula": "SrCu2(BO3)2", "space_group": "I-42m", "property": "shifts of the vibrations at Γ with pressure", "method": {"name": "harmonic modes at Γ, from force constants by displacements in r²SCAN, in cells with 2% less and more volume, with the shape and atoms relaxed, in the same magnetic order", "program": "The DFT code, with our own scripts for the modes and their slopes", "known_error": "We haven't tested a magnet's slopes against measurement, but in 14 insulators without moments, half of 62 measured slopes, all under 10 cm⁻¹ per GPa, were met within 0.4."}, "notes": ["A Grüneisen parameter is −d ln ν/d ln V, and a slope is that times the frequency over the bulk modulus, both at zero pressure and 0 K.", "Under 50 cm⁻¹ neither a Grüneisen parameter nor a slope counts as a value, since a small error in the forces can change them much.", "In our tests, two codes' Grüneisen parameters differed by up to 0.15 for lines above 170 cm⁻¹, and mostly by up to 0.4 for those from 90 to 150, and none under 90 was compared. For a line near 90 cm⁻¹ that pressure softens fast, they were −5.9 and −4.4.", "Polar modes are taken at their transverse frequencies.", "The magnetic order lowers the symmetry, and so splits some lines. Their means are given.", "The remaining notes are on the crystal's structure and ground state.", "A non-collinear magnetic order, of which none was calculated, may be lower.", "r²SCAN can choose the wrong magnetic order, or give one to a crystal that really has none."], "caution": "The crystal's structure or ground state is in some doubt; see the notes after the results.", "structure": {"cell": {"a": 8.999, "c": 6.682}, "sites": [["Sr", "4c", 0, 0.5, 0], ["Cu", "8i", 0.1148, 0.1148, 0.2233], ["B", "8i", 0.2042, 0.2042, 0.7581], ["O", "8i", 0.0982, 0.0982, 0.787], ["O", "16j", 0.1462, 0.328, 0.2447]], "relaxed_in": "r²SCAN", "starting_structure": "a measured one from the Crystallography Open Database"}, "values": {"highest_mode_slope_cm-1_per_GPa": 5.9, "highest_mode_gruneisen_parameter": 0.26, "least_gruneisen_parameter_of_modes_from_50_cm-1": -0.7, "modes": [{"frequency_cm-1": 41, "symmetry": "A1", "allowed_in": "Raman", "gruneisen_parameter": null, "slope_cm-1_per_GPa": null, "kinetic_energy_and_motion": "Cu 71%, O 28%"}, {"frequency_cm-1": 80, "symmetry": "E", "allowed_in": "Raman and infrared", "gruneisen_parameter": 0.1, "slope_cm-1_per_GPa": 0.2, "kinetic_energy_and_motion": "Sr 55%, Cu 23%, O 18%"}, {"frequency_cm-1": 90, "symmetry": "B2", "allowed_in": "Raman and infrared", "gruneisen_parameter": -0.7, "slope_cm-1_per_GPa": -1.0, "kinetic_energy_and_motion": "Sr 45%, O 40%"}, {"frequency_cm-1": 108, "symmetry": "E", "allowed_in": "Raman and infrared", "gruneisen_parameter": -0.3, "slope_cm-1_per_GPa": -0.5, "kinetic_energy_and_motion": "O 78%, Sr 16%"}, {"frequency_cm-1": 111, "symmetry": "A1", "allowed_in": "Raman", "gruneisen_parameter": 2.2, "slope_cm-1_per_GPa": 4.1, "kinetic_energy_and_motion": "O 79%, B 18%; shifts BO₃ groups"}, {"frequency_cm-1": 115, "symmetry": "E", "allowed_in": "Raman and infrared", "gruneisen_parameter": 1.4, "slope_cm-1_per_GPa": 2.6, "kinetic_energy_and_motion": "Cu 62%, Sr 27%"}, {"frequency_cm-1": 117, "symmetry": "B1", "allowed_in": "Raman", "gruneisen_parameter": 1.9, "slope_cm-1_per_GPa": 3.7, "kinetic_energy_and_motion": "Cu 56%, O 36%"}, {"frequency_cm-1": 137, "symmetry": "E", "allowed_in": "Raman and infrared", "gruneisen_parameter": 1.7, "slope_cm-1_per_GPa": 3.9, "kinetic_energy_and_motion": "Sr 67%, Cu 17%"}, {"frequency_cm-1": 145, "symmetry": "B2", "allowed_in": "Raman and infrared", "gruneisen_parameter": 0.0, "slope_cm-1_per_GPa": -0.1, "kinetic_energy_and_motion": "O 57%, Sr 22%, Cu 21%; turns BO₃ groups"}, {"frequency_cm-1": 159, "symmetry": "E", "allowed_in": "Raman and infrared", "gruneisen_parameter": 0.9, "slope_cm-1_per_GPa": 2.4, "kinetic_energy_and_motion": "O 89%; turns BO₃ groups"}, {"frequency_cm-1": 164, "symmetry": "A2", "allowed_in": "neither Raman nor infrared", "gruneisen_parameter": -0.1, "slope_cm-1_per_GPa": -0.1, "kinetic_energy_and_motion": "Cu 77%, O 17%"}, {"frequency_cm-1": 192, "symmetry": "A1", "allowed_in": "Raman", "gruneisen_parameter": 0.12, "slope_cm-1_per_GPa": 0.4, "kinetic_energy_and_motion": "Cu 54%, O 37%"}, {"frequency_cm-1": 196, "symmetry": "A2", "allowed_in": "neither Raman nor infrared", "gruneisen_parameter": 1.84, "slope_cm-1_per_GPa": 5.9, "kinetic_energy_and_motion": "Sr 91%"}, {"frequency_cm-1": 208, "symmetry": "B2", "allowed_in": "Raman and infrared", "gruneisen_parameter": 0.56, "slope_cm-1_per_GPa": 1.9, "kinetic_energy_and_motion": "O 52%, Cu 28%; shifts BO₃ groups"}, {"frequency_cm-1": 212, "symmetry": "E", "allowed_in": "Raman and infrared", "gruneisen_parameter": 0.31, "slope_cm-1_per_GPa": 1.1, "kinetic_energy_and_motion": "Cu 73%, O 26%"}, {"frequency_cm-1": 227, "symmetry": "E", "allowed_in": "Raman and infrared", "gruneisen_parameter": 1.37, "slope_cm-1_per_GPa": 5.1, "kinetic_energy_and_motion": "O 74%"}, {"frequency_cm-1": 231, "symmetry": "A2", "allowed_in": "neither Raman nor infrared", "gruneisen_parameter": 2.15, "slope_cm-1_per_GPa": 8.2, "kinetic_energy_and_motion": "O 99%; turns BO₃ groups"}, {"frequency_cm-1": 265, "symmetry": "A1", "allowed_in": "Raman", "gruneisen_parameter": -0.19, "slope_cm-1_per_GPa": -0.8, "kinetic_energy_and_motion": "O 73%, Cu 26%; turns BO₃ groups"}, {"frequency_cm-1": 278, "symmetry": "B1", "allowed_in": "Raman", "gruneisen_parameter": 1.45, "slope_cm-1_per_GPa": 6.6, "kinetic_energy_and_motion": "O 99%; turns BO₃ groups"}, {"frequency_cm-1": 296, "symmetry": "A2", "allowed_in": "neither Raman nor infrared", "gruneisen_parameter": 1.03, "slope_cm-1_per_GPa": 5.0, "kinetic_energy_and_motion": "O 72%, B 24%; shifts BO₃ groups"}, {"frequency_cm-1": 310, "symmetry": "E", "allowed_in": "Raman and infrared", "gruneisen_parameter": 0.96, "slope_cm-1_per_GPa": 4.9, "kinetic_energy_and_motion": "O 68%, B 23%; shifts BO₃ groups"}, {"frequency_cm-1": 313, "symmetry": "B2", "allowed_in": "Raman and infrared", "gruneisen_parameter": 0.44, "slope_cm-1_per_GPa": 2.2, "kinetic_energy_and_motion": "Cu 78%, O 20%"}, {"frequency_cm-1": 317, "symmetry": "B1", "allowed_in": "Raman", "gruneisen_parameter": 0.75, "slope_cm-1_per_GPa": 3.9, "kinetic_energy_and_motion": "O 48%, Cu 36%, B 16%"}, {"frequency_cm-1": 375, "symmetry": "B1", "allowed_in": "Raman", "gruneisen_parameter": 0.68, "slope_cm-1_per_GPa": 4.2, "kinetic_energy_and_motion": "O 95%; turns BO₃ groups"}, {"frequency_cm-1": 418, "symmetry": "E", "allowed_in": "Raman and infrared", "gruneisen_parameter": 0.53, "slope_cm-1_per_GPa": 3.6, "kinetic_energy_and_motion": "O 60%, Cu 31%; shifts BO₃ groups"}, {"frequency_cm-1": 438, "symmetry": "E", "allowed_in": "Raman and infrared", "gruneisen_parameter": 0.52, "slope_cm-1_per_GPa": 3.8, "kinetic_energy_and_motion": "O 78%, Cu 21%; turns BO₃ groups"}, {"frequency_cm-1": 439, "symmetry": "B2", "allowed_in": "Raman and infrared", "gruneisen_parameter": 0.38, "slope_cm-1_per_GPa": 2.7, "kinetic_energy_and_motion": "O 67%, Cu 17%, B 16%; shifts BO₃ groups"}, {"frequency_cm-1": 450, "symmetry": "A2", "allowed_in": "neither Raman nor infrared", "gruneisen_parameter": 0.61, "slope_cm-1_per_GPa": 4.5, "kinetic_energy_and_motion": "O 82%, Cu 18%; turns BO₃ groups"}, {"frequency_cm-1": 474, "symmetry": "A1", "allowed_in": "Raman", "gruneisen_parameter": 0.57, "slope_cm-1_per_GPa": 4.5, "kinetic_energy_and_motion": "O 50%, Cu 44%; stretches Cu–O"}, {"frequency_cm-1": 604, "symmetry": "A2", "allowed_in": "neither Raman nor infrared", "gruneisen_parameter": 0.25, "slope_cm-1_per_GPa": 2.5, "kinetic_energy_and_motion": "O 97%; bends BO₃ groups"}, {"frequency_cm-1": 659, "symmetry": "E", "allowed_in": "Raman and infrared", "gruneisen_parameter": 0.29, "slope_cm-1_per_GPa": 3.2, "kinetic_energy_and_motion": "O 91%; bends BO₃ groups"}, {"frequency_cm-1": 660, "symmetry": "B1", "allowed_in": "Raman", "gruneisen_parameter": 0.27, "slope_cm-1_per_GPa": 3.0, "kinetic_energy_and_motion": "O 95%; bends BO₃ groups"}, {"frequency_cm-1": 676, "symmetry": "E", "allowed_in": "Raman and infrared", "gruneisen_parameter": 0.34, "slope_cm-1_per_GPa": 3.8, "kinetic_energy_and_motion": "O 91%; bends BO₃ groups"}, {"frequency_cm-1": 678, "symmetry": "B2", "allowed_in": "Raman and infrared", "gruneisen_parameter": -0.24, "slope_cm-1_per_GPa": -2.6, "kinetic_energy_and_motion": "B 78%, O 22%; bends BO₃ groups"}, {"frequency_cm-1": 678, "symmetry": "A1", "allowed_in": "Raman", "gruneisen_parameter": -0.25, "slope_cm-1_per_GPa": -2.8, "kinetic_energy_and_motion": "B 80%, O 20%; bends BO₃ groups"}, {"frequency_cm-1": 686, "symmetry": "B2", "allowed_in": "Raman and infrared", "gruneisen_parameter": 0.31, "slope_cm-1_per_GPa": 3.5, "kinetic_energy_and_motion": "O 88%; bends BO₃ groups"}, {"frequency_cm-1": 692, "symmetry": "A1", "allowed_in": "Raman", "gruneisen_parameter": 0.3, "slope_cm-1_per_GPa": 3.5, "kinetic_energy_and_motion": "O 85%; bends BO₃ groups"}, {"frequency_cm-1": 708, "symmetry": "E", "allowed_in": "Raman and infrared", "gruneisen_parameter": -0.09, "slope_cm-1_per_GPa": -1.1, "kinetic_energy_and_motion": "B 78%, O 22%; bends BO₃ groups"}, {"frequency_cm-1": 937, "symmetry": "E", "allowed_in": "Raman and infrared", "gruneisen_parameter": 0.28, "slope_cm-1_per_GPa": 4.3, "kinetic_energy_and_motion": "O 99%; stretches B–O symmetrically"}, {"frequency_cm-1": 958, "symmetry": "A1", "allowed_in": "Raman", "gruneisen_parameter": 0.3, "slope_cm-1_per_GPa": 4.7, "kinetic_energy_and_motion": "O 99%; stretches B–O symmetrically"}, {"frequency_cm-1": 958, "symmetry": "B2", "allowed_in": "Raman and infrared", "gruneisen_parameter": 0.28, "slope_cm-1_per_GPa": 4.5, "kinetic_energy_and_motion": "O 98%; stretches B–O symmetrically"}, {"frequency_cm-1": 1203, "symmetry": "B1", "allowed_in": "Raman", "gruneisen_parameter": 0.25, "slope_cm-1_per_GPa": 5.0, "kinetic_energy_and_motion": "B 72%, O 28%; stretches B–O antisymmetrically"}, {"frequency_cm-1": 1237, "symmetry": "A2", "allowed_in": "neither Raman nor infrared", "gruneisen_parameter": 0.21, "slope_cm-1_per_GPa": 4.3, "kinetic_energy_and_motion": "B 71%, O 28%; stretches B–O antisymmetrically"}, {"frequency_cm-1": 1240, "symmetry": "E", "allowed_in": "Raman and infrared", "gruneisen_parameter": 0.28, "slope_cm-1_per_GPa": 5.6, "kinetic_energy_and_motion": "B 73%, O 27%; stretches B–O antisymmetrically"}, {"frequency_cm-1": 1332, "symmetry": "E", "allowed_in": "Raman and infrared", "gruneisen_parameter": 0.3, "slope_cm-1_per_GPa": 6.5, "kinetic_energy_and_motion": "B 75%, O 24%; stretches B–O antisymmetrically"}, {"frequency_cm-1": 1353, "symmetry": "A1", "allowed_in": "Raman", "gruneisen_parameter": 0.32, "slope_cm-1_per_GPa": 7.0, "kinetic_energy_and_motion": "B 72%, O 28%; stretches B–O antisymmetrically"}, {"frequency_cm-1": 1379, "symmetry": "B2", "allowed_in": "Raman and infrared", "gruneisen_parameter": 0.26, "slope_cm-1_per_GPa": 5.9, "kinetic_energy_and_motion": "B 72%, O 28%; stretches B–O antisymmetrically"}], "bulk_modulus_GPa": 61, "percent_change_of_axes_for_1_percent_of_volume": {"a": 0.09, "c": 0.82}}, "ground_state": {"method": "r²SCAN", "program": "dft", "energy_above_hull_meV_per_atom": 35, "magnetic_order": "antiferromagnetic"}, "notes_on_the_results": {"notes": ["A separate calculation of its harmonic spectrum, by frozen waves, found no imaginary mode at its own wavevectors.", "The remaining notes are on the crystal's structure and ground state.", "Without a U, the gap in r²SCAN of a compound with moments on an open d shell can be several times too narrow."]}, "run_times": {"this_property": ["r²SCAN relaxation in a fixed cell, 6 runs (22 atoms, 144 k-points, spin-polarised): from 51 s (2 steps) to 1.8 min (6 steps) on 16 vCPUs (AMD EPYC), summing to 8.4 min.", "r²SCAN finite-difference Γ-point phonons with their ground state, 3 runs (22 atoms, 72 k-points, spin-polarised): 11 to 15 min each on 16 vCPUs (AMD EPYC), summing to 40 min.", "Together these used 13 vCPU-hours."]}}